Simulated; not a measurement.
{"kind": "a ferroelectric domain wall's energy and its barrier to moving", "material": "Hf₀.₇₅Zr₀.₂₅O₂ (ordered, with one Zr in each 12-atom cell)", "phase": "the polar orthorhombic phase (Pca2₁), with its long axis a, its polar and spacer layers of oxygen stacked along b, and its polar axis c. Its non-polar parent is taken as the cubic fluorite", "condition": "on its own relaxed lattice", "wall": "180° wall on (110), with the tetragonal pattern kept and the polar layers in register", "domains": "B is A under the operation (−a,b,−c) about a cation's site of the cubic fluorite. The tetragonal pattern is the oxygen columns' alternating shift along a.", "route": "As the wall moves, each oxygen stays within its own tetrahedron of cations.", "method": "Plane-wave PAW DFT at 0 K, with no applied field and no zero-point energy, in our DFT code, whose builds are named with the runs below. The main method is r²SCAN+rVV10, on whose forces the structures were relaxed. The periodic cell has 180 sites and two walls, and is 54 Å long. Its first two vectors are the single domain's, and its third was free. The two domains were joined at a plane and relaxed, from 1 start. The learned potential PET-MAD then relaxed 15 shaken or shifted copies of one wall, and found no other low form that passed our tests. The step is a climbing elastic band of 7 images, on which one wall moves by 3.63 Å to its next like place, everywhere at once. PET-MAD relaxed 4 starting paths, and DFT 1 of them, with steps that the potential proposed. For those starts and steps, a rough term for long-range electric fields was added to the potential. All that was done again in r²SCAN and PBEsol, each from its own relaxed crystal. The values in LDA and HSE06 are single points on the main method's structures, stretched to each one's own lattice, which tend to agree better than separate relaxations would. Our DFT code's energies are on a 4×3×1 k-mesh through Γ, where the relaxations had it shifted, at a cutoff of 540 eV (510 in HSE06). Its search for lower electronic states was on for each of those points, which were closed shells, without spin. A real wall moves far more easily, by small nuclei and with the help of heat.", "numerical_checks": "In a few early wurtzites and PbTiO₃, VASP's wall energies and barriers on the same structures lay within 3% of these. In 19 walls a search three times as wide changed no energy by over 0.1%, and lowered no barrier by over 3.4 mJ/m² (7%). In short cells of 17 wurtzites and PbTiO₃ the RPA's wall energies lay 3 to 14% over r²SCAN's, and its barriers within 9%. In AgI, CuI and CuBr its energies were 25 to 290% higher, and its barriers up to 41%. In nine fluorites its energies lay within 3%, but for the Pbca wall's, which were about 10 mJ/m² (35 to 71%) lower, and its barriers were up to 54% higher. In longer cells GaN's values moved by under 1%, and the energy and barrier of PbTiO₃'s 90° wall by 1.5 and 11%.", "series": ["Domain walls in Hf₀.₇₅Zr₀.₂₅O₂ (ordered, with one Zr in each 12-atom cell), on its own relaxed lattice, changing the wall", "The 180° wall on (110), with the tetragonal pattern kept and the polar layers in register, moving so that each oxygen stays within its own tetrahedron of cations, in crystals of the fluorite family on their own lattices, changing the crystal"], "lab_check": "No measured wall energy, barrier or binding energy was found for HfO₂ or ZrO₂, so these values are unchecked. Of the first twelve 180° walls calculated in Hf₀.₅Zr₀.₅O₂, the main method's lowest is the one that is locally Pbca, which is the one that has been imaged (PMC8814215). That is a weak test, since earlier calculations agree. A preprint's line scans find more La at two of HfO₂'s walls than in the domains (arXiv:2603.15041), and our mark, set beforehand, was that La paired with a vacancy binds by over 0.05 eV at more than half of the walls. It does so at four of the six that were calculated, one of them by only 0.07 eV, and the other two give no binding, since the vacancy hops. That too is weak, as it tests only a sign, and our rule for telling a hop was settled after those runs.", "doubts": ["Some of these results are doubtful; see the notes after them."], "wall_energy_mJ_per_m2": {"r²SCAN+rVV10": 368.8, "r²SCAN": 346.5, "PBEsol": 341.0, "LDA": 363.4, "HSE06": 327.6}, "barrier_to_one_step_mJ_per_m2": {"r²SCAN+rVV10": 63.4, "r²SCAN": 56.5, "PBEsol": 64.6, "LDA": 74.0, "HSE06": 60.7}, "agreement": "The methods agree on the sign of the wall's energy, and span 11% of the largest value. The methods agree on the sign of the barrier, and span 24% of the largest value.", "frame": "The wall lies in the xy plane, with the domain A above it and B below, and a step moves it upwards, so that B grows. From the non-polar parent, A's cations are shifted against its anions towards +x, and B's towards −x, and at a 90° wall both towards +z as well. A row is a line of atoms along x.", "in_r²SCAN+rVV10": {"single_domain": {"lattice_Å": {"a": 5.241, "b": 5.028, "c": 5.053}, "change_of_polarisation_as_the_wall_passes_by_Berry_phases_µC_per_cm2": 108.0}, "expansion_across_the_wall_pm": 1, "offset_of_A's_cation_lattice_from_B's_along_x_and_y_pm": [10, -8], "rows_across_the_wall": {"columns": "element, height above the wall (Å), shift along x (Å) from the middle of its four cations in the cubic parent", "rows": ["O -7.2 0.547", "O -7.2 0.015", "O -5.4 0.002", "O -5.4 0.549", "O -3.6 0.441", "O -3.6 0.000", "O -1.8 0.000", "O -1.8 0.462", "O 0.1 -0.007", "O 0.1 0.006", "O 1.9 -0.007", "O 1.9 -0.453", "O 3.7 -0.481", "O 3.7 0.006", "O 5.5 -0.009", "O 5.5 -0.537", "O 7.3 -0.569", "O 7.3 -0.008"]}, "bonds_and_charges": {"about": "An ion's neighbours are the counter-ions within 1.27 times the mean of its three shortest bonds.", "in_a_domain": {"Hf": {"ions_by_number_of_neighbours": {"7": 3}, "shortest_mean_longest_bond_Å": [2.027, 2.144, 2.232], "least_and_most_Bader_charge": [2.73, 2.73]}, "O": {"least_and_most_Bader_charge": [-1.37, -1.35]}, "Zr": {"ions_by_number_of_neighbours": {"7": 1}, "shortest_mean_longest_bond_Å": [2.034, 2.159, 2.253], "least_and_most_Bader_charge": [2.69, 2.69]}}, "within_2.9_Å_of_the_wall": {"Hf": {"ions_by_number_of_neighbours": {"7": 4, "8": 1}, "shortest_mean_longest_bond_Å": [2.012, 2.162, 2.426], "least_and_most_Bader_charge": [2.72, 2.75]}, "O": {"least_and_most_Bader_charge": [-1.39, -1.33]}, "Zr": {"ions_by_number_of_neighbours": {"8": 1}, "shortest_mean_longest_bond_Å": [2.069, 2.22, 2.42], "least_and_most_Bader_charge": [2.7, 2.7]}}, "the_same_at_the_top_of_the_step": {"Zr": {"ions_by_number_of_neighbours": {"7": 1, "8": 1}, "shortest_mean_longest_bond_Å": [2.035, 2.208, 2.515], "least_and_most_Bader_charge": [2.7, 2.7]}, "Hf": {"ions_by_number_of_neighbours": {"7": 3, "8": 1}, "shortest_mean_longest_bond_Å": [2.027, 2.184, 2.552], "least_and_most_Bader_charge": [2.72, 2.74]}, "O": {"least_and_most_Bader_charge": [-1.38, -1.35]}}}, "step": {"wall's_area_in_the_cell_Å2": 36.7, "images'_energies_meV": [0, 19, 72, 124, 145, 127, 78, 25, 1], "share_of_the_step's_dipole_by_formal_charges": [0.0, 0.1, 0.22, 0.35, 0.5, 0.64, 0.77, 0.89, 1.0], "furthest_move": "O, by 1.01 Å", "field_that_would_tilt_every_image_below_the_start_to_first_order_MV_per_cm": 3.9}}, "in_r²SCAN": {"lattice_Å": {"a": 5.256, "b": 5.04, "c": 5.068}, "change_of_polarisation_as_the_wall_passes_by_Berry_phases_µC_per_cm2": 104.1}, "in_PBEsol": {"lattice_Å": {"a": 5.235, "b": 5.026, "c": 5.049}, "change_of_polarisation_as_the_wall_passes_by_Berry_phases_µC_per_cm2": 108.8}, "band_edges": {"about": "On the k-mesh, with the potentials lined up in the middles of the domains.", "r²SCAN+rVV10": {"gap_of_a_single_domain_eV": 4.705, "gap_of_the_cell_with_walls_eV": 4.607, "shifts_of_its_valence_and_conduction_edges_eV": [0.11, 0.01]}, "HSE06": {"gap_of_a_single_domain_eV": 5.829, "gap_of_the_cell_with_walls_eV": 5.729, "shifts_of_its_valence_and_conduction_edges_eV": [0.11, 0.01]}}, "structure_in_r²SCAN+rVV10": {"about": "The atoms within 5.5 Å of the plane where the domains were joined, in Å.", "cell": [[5.053, 0.0, 0.0], [0.0, 7.263, 0.0], [-0.08, -1.543, 54.449]], "atoms": ["Hf 2.480 1.702 -5.274", "Hf 2.464 5.437 -5.401", "O 3.734 7.273 -5.491", "O 1.762 3.634 -4.780", "Zr -0.029 3.357 -3.637", "Hf -0.043 7.100 -3.809", "O 1.686 5.936 -3.484", "O 4.205 5.129 -4.218", "O 1.223 1.480 -3.590", "O 3.740 1.674 -3.380", "Hf 2.574 5.478 -1.722", "Hf 2.466 1.936 -1.755", "O 1.229 3.548 -1.952", "O 3.775 3.740 -1.760", "O 1.723 7.390 -1.284", "O 4.274 6.682 -1.998", "Zr 0.097 -0.043 -0.016", "Hf -0.056 3.668 0.023", "O 1.237 2.073 0.264", "O 3.842 1.552 -0.243", "O 1.291 5.263 -0.141", "O 3.817 5.600 0.142", "Hf 2.626 1.679 1.762", "Hf 2.522 5.406 1.716", "O 1.310 -0.129 1.794", "O 3.852 0.051 1.977", "O 0.810 4.212 1.991", "O 3.388 3.486 1.309", "Zr 0.063 3.789 3.800", "Hf 0.053 0.277 3.646", "O 0.839 5.770 4.241", "O 3.343 4.924 3.502", "O 1.345 1.937 3.384", "O 3.859 2.116 3.602", "Hf 2.597 5.447 5.407", "Hf 2.589 1.922 5.275", "O 3.329 -0.021 4.795"]}, "notes_on_the_results": {"doubts": ["In r²SCAN+rVV10: The cell's two walls aren't alike, so the energy rests on their mean, while the step is one's."]}, "run_times": ["r²SCAN+rVV10 relaxation of the unit cell in our DFT code, with starts or steps proposed by the learned potential PET-MAD, and its Berry phases (12 atoms): 70 s on 8 vCPUs (AMD EPYC).", "r²SCAN+rVV10 relaxations and elastic bands of a clean wall in our DFT code, with starts or steps proposed by the learned potential PET-MAD and a rough term for long-range fields (180 atoms): 3,940 s on 16 vCPUs (AMD EPYC).", "r²SCAN+rVV10 single points in our DFT code, with a search for lower electronic states (180 atoms): 4,837 s on 16 vCPUs (Intel Xeon).", "LDA relaxation of the unit cell in our DFT code, with starts or steps proposed by the learned potential PET-MAD, and its Berry phases (12 atoms): 78 s on 8 vCPUs (AMD EPYC).", "LDA single points in our DFT code, with a search for lower electronic states (180 atoms): 1,649 s on 16 vCPUs (Intel Xeon).", "HSE06 relaxation of the unit cell in our DFT code, with starts or steps proposed by the learned potential PET-MAD (12 atoms): 181 s on 8 vCPUs (Intel Xeon).", "HSE06 single points in our DFT code, with a search for lower electronic states (180 atoms): 7,722 s on 60 vCPUs (AMD EPYC).", "r²SCAN relaxation of the unit cell in our DFT code, with starts or steps proposed by the learned potential PET-MAD, and its Berry phases (12 atoms): 200 s on 8 vCPUs (AMD EPYC).", "r²SCAN relaxations and elastic bands of a clean wall in our DFT code, with starts or steps proposed by the learned potential PET-MAD and a rough term for long-range fields (180 atoms): 6,891 s on 16 vCPUs (Intel Xeon).", "r²SCAN single points in our DFT code, with a search for lower electronic states (180 atoms): 1,398 s on 16 vCPUs (Intel Xeon).", "PBEsol relaxation of the unit cell in our DFT code, with starts or steps proposed by the learned potential PET-MAD, and its Berry phases (12 atoms): 93 s on 8 vCPUs (AMD EPYC).", "PBEsol relaxations and elastic bands of a clean wall in our DFT code, with starts or steps proposed by the learned potential PET-MAD and a rough term for long-range fields (180 atoms): 9,989 s on 16 vCPUs (Intel Xeon).", "PBEsol single points in our DFT code, with a search for lower electronic states (180 atoms): 1,111 s on 16 vCPUs (Intel Xeon)."]}